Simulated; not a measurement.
{"formula": "Sr5Al10Si14O48", "space_group": "P1", "property": "relaxed structure and formation energy", "method": {"name": "r²SCAN", "program": "dft", "known_error": "On oxides and halides in our tests, it missed measured formation enthalpies by 0.07 eV per atom and volumes by 1% on average. Its competing phases and elements may have used any of our builds. Put on one zero, their energies agreed within 0.13 meV per atom in nine of ten, but about one magnetic run in fifty ended in another state."}, "notes": ["The hull is built from a list of measured and predicted phases of these elements, in the same method. Most of those were relaxed by a learned potential and then loosely by DFT, which in a few left the potential's cell as it was.", "A label such as Sr1 counts that element's sites, in the structure's order.", "The formation energy is relative to fcc Sr (ferromagnetic in r²SCAN, unlike the real metal; the moments lower that metal by about 8 meV per Sr atom), fcc Al, diamond Si and O₂ molecules.", "Our list of phases has no other structure of this formula, so none was compared.", "The relaxed crystal is itself among the listed phases, one from the Materials Project.", "The gap in r²SCAN is typically 20 to 30% too narrow, by our tests."], "structure": {"cell": {"a": 7.183, "b": 7.695, "c": 19.872, "alpha": 100.07, "beta": 90.64, "gamma": 103.49}, "sites": [["Sr", "1a", 0, 0, 0], ["Sr", "1a", 0.096, 0.3338, 0.1888], ["Sr", "1a", 0.3111, 0.2827, 0.6804], ["Sr", "1a", 0.4218, 0.6646, 0.8555], ["Sr", "1a", 0.6625, 0.6322, 0.3526], ["Al", "1a", 0.0888, 0.2525, 0.8285], ["Al", "1a", 0.2238, 0.7141, 0.7068], ["Al", "1a", 0.3322, 0.3963, 0.0469], ["Al", "1a", 0.4447, 0.5733, 0.499], ["Al", "1a", 0.5347, 0.2502, 0.8296], ["Al", "1a", 0.5809, 0.0601, 0.3769], ["Al", "1a", 0.595, 0.2135, 0.2461], ["Al", "1a", 0.7915, 0.9237, 0.1565], ["Al", "1a", 0.8775, 0.3921, 0.0444], ["Al", "1a", 0.9838, 0.8477, 0.8312], ["Si", "1a", 0.0198, 0.0705, 0.3788], ["Si", "1a", 0.1346, 0.4709, 0.3752], ["Si", "1a", 0.2274, 0.7818, 0.2952], ["Si", "1a", 0.2319, 0.8619, 0.5786], ["Si", "1a", 0.237, 0.9212, 0.1639], ["Si", "1a", 0.3292, 0.1697, 0.4993], ["Si", "1a", 0.4793, 0.7915, 0.0385], ["Si", "1a", 0.5252, 0.1008, 0.9612], ["Si", "1a", 0.6432, 0.5277, 0.1706], ["Si", "1a", 0.6695, 0.7254, 0.7069], ["Si", "1a", 0.775, 0.1267, 0.7024], ["Si", "1a", 0.8739, 0.4321, 0.6245], ["Si", "1a", 0.8876, 0.5891, 0.4983], ["Si", "1a", 0.8894, 0.543, 0.913], ["O", "1a", 0.0222, 0.7742, 0.5396], ["O", "1a", 0.0315, 0.0733, 0.8709], ["O", "1a", 0.0398, 0.9677, 0.1409], ["O", "1a", 0.0528, 0.4533, 0.8759], ["O", "1a", 0.0703, 0.2543, 0.3437], ["O", "1a", 0.0901, 0.9065, 0.3302], ["O", "1a", 0.0891, 0.3289, 0.0624], ["O", "1a", 0.0867, 0.505, 0.6602], ["O", "1a", 0.1279, 0.1224, 0.4531], ["O", "1a", 0.1399, 0.5686, 0.3067], ["O", "1a", 0.1689, 0.7697, 0.7903], ["O", "1a", 0.204, 0.7623, 0.2122], ["O", "1a", 0.2236, 0.8872, 0.6606], ["O", "1a", 0.2871, 0.0721, 0.5665], ["O", "1a", 0.3269, 0.846, 0.0937], ["O", "1a", 0.3304, 0.3222, 0.8091], ["O", "1a", 0.3418, 0.5326, 0.4137], ["O", "1a", 0.3648, 0.1067, 0.2073], ["O", "1a", 0.3664, 0.1944, 0.9991], ["O", "1a", 0.3836, 0.3801, 0.5347], ["O", "1a", 0.3814, 0.751, 0.5488], ["O", "1a", 0.4168, 0.5793, 0.0065], ["O", "1a", 0.4329, 0.4534, 0.1309], ["O", "1a", 0.4417, 0.8485, 0.3278], ["O", "1a", 0.4414, 0.6458, 0.7143], ["O", "1a", 0.4616, 0.8851, 0.971], ["O", "1a", 0.4865, 0.096, 0.4556], ["O", "1a", 0.5151, 0.0809, 0.8792], ["O", "1a", 0.5999, 0.2374, 0.3341], ["O", "1a", 0.6057, 0.1862, 0.7466], ["O", "1a", 0.629, 0.4447, 0.2406], ["O", "1a", 0.6842, 0.6218, 0.4783], ["O", "1a", 0.6775, 0.4499, 0.877], ["O", "1a", 0.6943, 0.8706, 0.0714], ["O", "1a", 0.7005, 0.7443, 0.1969], ["O", "1a", 0.7175, 0.908, 0.6737], ["O", "1a", 0.7367, 0.1862, 0.9975], ["O", "1a", 0.735, 0.5616, 0.6564], ["O", "1a", 0.7636, 0.7661, 0.7832], ["O", "1a", 0.7746, 0.1306, 0.2031], ["O", "1a", 0.7955, 0.9891, 0.3832], ["O", "1a", 0.7865, 0.2254, 0.6352], ["O", "1a", 0.8085, 0.4582, 0.1266], ["O", "1a", 0.8761, 0.429, 0.5421], ["O", "1a", 0.9, 0.5561, 0.9949], ["O", "1a", 0.9375, 0.7543, 0.9052], ["O", "1a", 0.971, 0.535, 0.4223], ["O", "1a", 0.9821, 0.1904, 0.7434]], "relaxed_in": "r²SCAN", "before_relaxation": {"source": "a calculated one from the Materials Project", "space_group": "P1", "cell": {"a": 7.259, "b": 7.784, "c": 20.104, "alpha": 100.1, "beta": 90.42, "gamma": 103.61}, "sites": [["Sr", "1a", 0, 0, 0], ["Sr", "1a", 0.089, 0.3314, 0.1891], ["Sr", "1a", 0.3171, 0.2856, 0.6809], ["Sr", "1a", 0.4171, 0.666, 0.8552], ["Sr", "1a", 0.6588, 0.6359, 0.351], ["Al", "1a", 0.0987, 0.252, 0.8285], ["Al", "1a", 0.2295, 0.719, 0.7054], ["Al", "1a", 0.3324, 0.3965, 0.0479], ["Al", "1a", 0.4427, 0.5779, 0.4966], ["Al", "1a", 0.5447, 0.252, 0.8303], ["Al", "1a", 0.5727, 0.0631, 0.3765], ["Al", "1a", 0.5895, 0.2131, 0.2454], ["Al", "1a", 0.7867, 0.9221, 0.1564], ["Al", "1a", 0.8795, 0.3904, 0.0442], ["Al", "1a", 0.9881, 0.849, 0.8315], ["Si", "1a", 0.0119, 0.0731, 0.3789], ["Si", "1a", 0.132, 0.4724, 0.375], ["Si", "1a", 0.2196, 0.7844, 0.2961], ["Si", "1a", 0.2324, 0.8668, 0.5762], ["Si", "1a", 0.2321, 0.924, 0.1642], ["Si", "1a", 0.3206, 0.1761, 0.4984], ["Si", "1a", 0.4746, 0.7917, 0.0392], ["Si", "1a", 0.5268, 0.1018, 0.9622], ["Si", "1a", 0.6437, 0.5269, 0.1702], ["Si", "1a", 0.6754, 0.728, 0.7093], ["Si", "1a", 0.7861, 0.1277, 0.7035], ["Si", "1a", 0.8784, 0.435, 0.6263], ["Si", "1a", 0.8857, 0.5913, 0.4989], ["Si", "1a", 0.9003, 0.5427, 0.9124], ["O", "1a", 0.0209, 0.777, 0.5392], ["O", "1a", 0.035, 0.0741, 0.8709], ["O", "1a", 0.0348, 0.9692, 0.1409], ["O", "1a", 0.0644, 0.4544, 0.8749], ["O", "1a", 0.0668, 0.2559, 0.3432], ["O", "1a", 0.0797, 0.9058, 0.3314], ["O", "1a", 0.0894, 0.3266, 0.0633], ["O", "1a", 0.0929, 0.5091, 0.6599], ["O", "1a", 0.1178, 0.1248, 0.4533], ["O", "1a", 0.133, 0.5701, 0.3066], ["O", "1a", 0.1715, 0.7747, 0.7884], ["O", "1a", 0.1988, 0.7672, 0.2133], ["O", "1a", 0.2313, 0.8895, 0.6582], ["O", "1a", 0.2814, 0.079, 0.5659], ["O", "1a", 0.3218, 0.848, 0.094], ["O", "1a", 0.3405, 0.323, 0.8094], ["O", "1a", 0.3417, 0.5347, 0.4113], ["O", "1a", 0.359, 0.1112, 0.2063], ["O", "1a", 0.3686, 0.1962, 1], ["O", "1a", 0.3735, 0.3869, 0.5327], ["O", "1a", 0.3827, 0.7607, 0.5436], ["O", "1a", 0.4111, 0.5799, 0.0074], ["O", "1a", 0.4334, 0.4535, 0.1313], ["O", "1a", 0.4333, 0.8506, 0.3288], ["O", "1a", 0.446, 0.6517, 0.7151], ["O", "1a", 0.4607, 0.8854, 0.9714], ["O", "1a", 0.4784, 0.1037, 0.4547], ["O", "1a", 0.5192, 0.0839, 0.8805], ["O", "1a", 0.591, 0.2369, 0.3328], ["O", "1a", 0.6167, 0.1845, 0.7481], ["O", "1a", 0.6312, 0.4447, 0.2402], ["O", "1a", 0.6834, 0.6231, 0.4772], ["O", "1a", 0.6894, 0.4515, 0.8762], ["O", "1a", 0.6897, 0.8685, 0.0718], ["O", "1a", 0.7009, 0.7429, 0.1971], ["O", "1a", 0.7309, 0.9087, 0.675], ["O", "1a", 0.7382, 0.1841, 0.9986], ["O", "1a", 0.7375, 0.5592, 0.6608], ["O", "1a", 0.7644, 0.7683, 0.786], ["O", "1a", 0.7678, 0.1276, 0.2028], ["O", "1a", 0.7871, 0.9929, 0.3829], ["O", "1a", 0.7968, 0.227, 0.6366], ["O", "1a", 0.8086, 0.4582, 0.1257], ["O", "1a", 0.8715, 0.4344, 0.5443], ["O", "1a", 0.9074, 0.5518, 0.9939], ["O", "1a", 0.9533, 0.7551, 0.9057], ["O", "1a", 0.9707, 0.5337, 0.4237], ["O", "1a", 0.9945, 0.1929, 0.7434]]}}, "values": {"formation_energy_eV_per_atom": -3.195, "energy_above_hull_meV_per_atom": 35, "cohesive_energy_eV_per_atom": 6.4, "band_gap_eV": 5.01, "gap_is_direct": true, "least_direct_gap_eV": 5.01, "density_g_per_cm3": 2.96, "volume_Å3_per_atom": 13.64, "magnetic_order": "none", "dimensions_of_bonding": 3, "is_polar": true, "nearest_neighbours_Å": {"Si–O": 1.58, "Al–O": 1.7, "Sr–O": 2.38}, "neighbours": {"Sr1 and Sr5": "7 O at 2.38 to 2.92 Å [more O from 3.31 Å]", "Sr2 and Sr4": "9 O at 2.51 to 3.24 Å [more O from 3.70 Å]", "Sr3": "9 O at 2.52 to 3.38 Å and 3 Al (1 at 3.38, 1 at 3.43 and 1 at 3.47 Å) [1 more O at 3.65 Å]", "Al1, Al2, Al3, Al4, Al5, Al6, Al7, Al8, Al9 and Al10": "4 O at 1.70 to 1.81 Å [AlO₄, with angles of 96 to 121°]", "Si1, Si2, Si3, Si4, Si5, Si6, Si7, Si8, Si9, Si10, Si11, Si12, Si13 and Si14": "4 O at 1.58 to 1.67 Å [SiO₄ tetrahedron, angles 101 to 117°]", "O1, O6, O9 and O15": "2 Si at 1.60 to 1.63 Å (143 to 162° apart)", "O2, O11 and O40": "2 Al at 1.71 to 1.74 Å (124 to 135° apart) and 1 Sr at 2.52 to 2.72 Å", "O3 and O25": "1 Si at 1.62 to 1.63 Å, 1 Al at 1.77 to 1.78 Å (Si–O–Al 139 to 141°) and 2 Sr at 2.69 to 2.87 Å", "O4, O8, O13, O17, O19, O23, O24, O30, O33, O34, O37, O39, O41, O43 and O48": "1 Si at 1.59 to 1.63 Å, 1 Al at 1.74 to 1.81 Å (Si–O–Al 124 to 145°) and 1 Sr at 2.63 to 2.91 Å", "O5, O12 and O47": "2 Si at 1.62 to 1.66 Å (130 to 150° apart) and 1 Sr at 2.91 to 3.24 Å", "O7 and O16": "2 Al at 1.75 to 1.76 Å (132 to 137° apart) and 2 Sr at 2.51 to 2.56 Å", "O10, O14 and O26": "2 Si at 1.63 to 1.67 Å (131 to 135° apart) and 1 Sr at 2.52 to 2.66 Å", "O18, O20, O22 and O28": "1 Si at 1.60 to 1.61 Å, 1 Al at 1.73 to 1.77 Å (Si–O–Al 129 to 144°) and 1 Sr at 2.95 to 3.18 Å", "O21, O27, O35 and O45": "1 Si at 1.58 to 1.61 Å and 1 Al at 1.70 to 1.72 Å (Si–O–Al 132 to 153°)", "O29": "2 Al at 1.71 and 1.72 Å (124° apart) and 1 Sr at 2.92 Å", "O31, O32 and O46": "1 Si at 1.60 to 1.62 Å, 1 Al at 1.74 to 1.76 Å (Si–O–Al 126 to 142°) and 1 Sr at 2.38 to 2.52 Å", "O36, O42 and O44": "2 Si at 1.62 to 1.64 Å (131 to 136° apart)", "O38": "2 Si at 1.63 Å (158° apart) and 1 Sr at 3.38 Å"}, "shortest_distances_of_other_pairs_Å": {"Si–Si": 2.96, "Al–Si": 2.96, "Al–Al": 3.03, "Sr–Al": 3.31, "Sr–Si": 3.4}, "lowest_mixture_of_other_formulas": [{"formula": "SrAl2Si2O8", "space_group": "P2_1/c", "share_of_atoms": 0.844, "formation_energy_eV_per_atom": -3.268, "structure_is_from": "OQMD"}, {"formula": "SiO2", "space_group": "P3_221", "share_of_atoms": 0.156, "formation_energy_eV_per_atom": -3.021, "structure_is_from": "the Materials Project"}], "energy_above_that_mixture_meV_per_atom": 35}, "notes_on_the_results": {"notes": ["DFT reaches this structure both by itself and after a learned potential has taken the relaxation's first steps. No distortion of lower symmetry was looked for, except any that an order of spins or orbitals brings, so the crystal may be unstable against one.", "Through its 7 to 9 O, each Sr shares edges with 0 to 1 Sr, 3 to 4 Al and 0 to 3 Si, and corners with 1 to 4 Al and 2 to 5 Si. Through its 4 O, each Al shares edges with 1 to 2 Sr, and corners with 0 to 2 Sr, 0 to 2 Al (Al–O–Al 124 to 137°) and 2 to 4 Si. Through its 4 O, each Si shares edges with 0 to 2 Sr, and corners with 0 to 3 Sr, 1 to 4 Al and 0 to 3 Si (Si–O–Si 130 to 162°).", "No moments survive from a start with parallel spins.", "The band gap is direct, at Γ. The valence bands are as high at the zone-boundary point k = (0, 0.5, 0), to within 0.01 eV. Here k is in the reciprocal axes of the conventional cell."]}, "run_times": {"relaxation_and_ground_state": ["The learned potential PET-MAD, first guess at the structure, which DFT may not use (77 atoms): 74 s on 4 vCPUs (Intel Xeon).", "r²SCAN single point, 2 runs (77 atoms, 12 k-points, spin-polarised): 2.6 to 3.9 min each on 4 vCPUs (Intel Xeon).", "r²SCAN single point (77 atoms, 50 k-points): 59 s on 16 vCPUs (AMD EPYC).", "r²SCAN relaxation (77 atoms, 12 k-points, 6 steps): 6 s on one H100 GPU.", "r²SCAN relaxation (77 atoms, 9 k-points, 7 steps): 76 s on 16 vCPUs (AMD EPYC).", "r²SCAN single point with band energies, 2 runs (77 atoms, 12 k-points): 50 s (bands at 29 k-points) and 74 s (bands at 61 k-points) on 16 vCPUs (AMD EPYC).", "Together these used 1.7 vCPU-hours and 6 s of an H100."]}}